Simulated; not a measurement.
{"formula": "NaAlO2", "space_group": "Pna2_1", "property": "Seebeck coefficient against doping and temperature", "of": {"carriers": "electrons"}, "method": {"name": "Boltzmann equation at a constant relaxation time, on r²SCAN's bands with spin–orbit coupling", "program": "The DFT code and BoltzTraP2 26.3.1", "known_error": "In our only tests with gaps over 1 eV in r²SCAN, on three oxides and TiCoSb, whose gaps reach 2.2 eV, it fell short of all 14 measured coefficients, typically by a third."}, "notes": ["BoltzTraP2 interpolated the bands from 187 k-points that symmetry leaves distinct, and misses further points near the edges by about 1 meV.", "Each mass is that of one parabolic band with as many electrons and the same conductivity or Seebeck coefficient.", "The values without an axis are for grains of all orientations side by side.", "While one sign of carrier conducts, the coefficient depends on how the relaxation time changes with energy, and not on its length. The second set of values has scattering in proportion to the density of states, which in doped crystals missed measurements by more, nearly always falling short, and sometimes had the wrong sign.", "The highest power factor is sought among the dopings of 10¹⁷ to 10²¹ per cm³ that give the coefficient the carriers' own sign, and leave the Fermi level within 0.5 eV of the gap.", "Doping only moves the Fermi level in the static crystal's bands, which is crude at 10²¹ per cm³. Phonon drag and polarons are left out, and whether the crystal can be so doped or so heated isn't calculated.", "The remaining notes are on the crystal's structure and ground state.", "The gap in r²SCAN is typically 20 to 30% too narrow, by our tests."], "caution": "Some of these results are doubtful; see the notes after them.", "structure": {"cell": {"a": 5.388, "b": 7.007, "c": 5.202}, "sites": [["Na", "4a", 0.0674, 0.1227, 0], ["Al", "4a", 0.0621, 0.6259, 0.0174], ["O", "4a", 0.0333, 0.5785, 0.3487], ["O", "4a", 0.1229, 0.1728, 0.4454]], "relaxed_in": "r²SCAN", "starting_structure": "a calculated one from the Materials Project"}, "values": {"net_doping_per_cm3": [1e+18, 1e+19, 1e+20, 1e+21], "seebeck_coefficient_microvolt_per_K": {"300 K": [-387, -198, -61, null], "600 K": [-477, -282, -112, null], "900 K": [-530, -334, -152, null]}, "seebeck_coefficient_with_scattering_by_density_of_states_microvolt_per_K": {"300 K": [-338, -156, -39, null], "600 K": [-429, -236, -78, null], "900 K": [-481, -286, -112, null]}, "seebeck_coefficient_by_axis_microvolt_per_K": {"a": {"300 K": [-387, -198, -60, null], "600 K": [-477, -282, -112, null], "900 K": [-530, -334, -152, null]}, "b": {"300 K": [-387, -198, -61, null], "600 K": [-477, -282, -112, null], "900 K": [-530, -334, -152, null]}, "c": {"300 K": [-386, -197, -61, null], "600 K": [-477, -282, -112, null], "900 K": [-530, -334, -152, null]}}, "conductivity_over_relaxation_time_1e18_per_ohm_m_s": {"300 K": [0.064, 0.63, 6.1, null], "600 K": [0.062, 0.62, 6.0, null], "900 K": [0.061, 0.61, 5.9, null]}, "conductivity_over_relaxation_time_by_axis_1e18_per_ohm_m_s": {"a": {"300 K": [0.064, 0.64, 6.2, null], "600 K": [0.063, 0.63, 6.1, null], "900 K": [0.062, 0.61, 6.0, null]}, "b": {"300 K": [0.063, 0.63, 6.0, null], "600 K": [0.062, 0.62, 6.0, null], "900 K": [0.06, 0.6, 5.9, null]}, "c": {"300 K": [0.064, 0.63, 6.1, null], "600 K": [0.062, 0.62, 6.0, null], "900 K": [0.061, 0.6, 5.9, null]}}, "fermi_level_above_the_conduction_band_bottom_eV": {"300 K": [-0.05, 0.02, 0.17, null], "600 K": [-0.16, -0.03, 0.16, null], "900 K": [-0.28, -0.1, 0.14, null]}, "conductivity_mass_in_electron_masses": {"300 K": [0.44, 0.44, 0.46, null], "600 K": [0.45, 0.45, 0.47, null], "900 K": [0.46, 0.46, 0.48, null]}, "seebeck_mass_in_electron_masses": {"300 K": [0.44, 0.44, 0.44, null], "600 K": [0.44, 0.44, 0.45, null], "900 K": [0.44, 0.44, 0.45, null]}, "highest_power_factor_over_relaxation_time_1e10_W_per_m_K2_s": {"300 K": 2.8, "600 K": 7.7, "900 K": 14}, "doping_at_that_power_factor_per_cm3": {"300 K": 3e+19, "600 K": 7e+19, "900 K": 1e+20}, "seebeck_coefficient_at_that_power_factor_microvolt_per_K": {"300 K": -129, "600 K": -131, "900 K": -134}, "gap_of_these_bands_eV": 4.63}, "ground_state": {"method": "r²SCAN", "program": "dft", "energy_above_hull_meV_per_atom": 0, "magnetic_order": "none"}, "notes_on_the_results": {"notes": ["The bands have a gap of 4.63 eV, against a gap of 4.63 eV without spin–orbit coupling.", "Within 0.3 eV of their bottom, the conduction bands have minima at Γ (one valley).", "A null Seebeck coefficient at one doping is where the Fermi level would lie over 0.5 eV beyond the gap, which wasn't calculated."]}, "run_times": {"this_property": ["r²SCAN+SOC single point with band energies, 3 runs (16 atoms, 54 k-points): from 12 s (bands at 29 k-points) to 39 s (bands at 153 k-points) on 16 vCPUs (AMD EPYC), summing to 67 s.", "BoltzTraP2, band interpolation and Boltzmann transport (16 atoms, 22 bands, 187 irreducible k-points): 8 s on 4 vCPUs (Intel Xeon).", "BoltzTraP2, band interpolation and search for valleys (16 atoms, 22 bands, 187 irreducible k-points): 3 s on 4 vCPUs (Intel Xeon).", "Together these used 19 vCPU-minutes."]}}